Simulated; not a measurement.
{"formula": "Ca4ScNb3N8", "space_group": "R-3m", "property": "band gap", "method": {"name": "HSE06, without phonons or spin–orbit coupling", "program": "dft", "known_error": "In our tests HSE06 closed several narrow gaps, of up to 0.3 eV, and an optical one of 0.75 eV. A zero can also be false where the real crystal has a lower symmetry."}, "notes": ["The calculation keeps the crystal's symmetry, so it could miss a gap that needs orbitals or charges to order, or atoms to pair."], "structure": {"cell": {"a": 6.398, "c": 16.588}, "sites": [["Ca", "3a", 0, 0, 0], ["Ca", "9e", 0.5, 0, 0], ["Sc", "3b", 0, 0, 0.5], ["Nb", "9d", 0.5, 0, 0.5], ["N", "6c", 0, 0, 0.2383], ["N", "18h", 0.1617, 0.8383, 0.0962]], "relaxed_in": "r²SCAN", "starting_structure": "a calculated one from the Alexandria database"}, "values": {"band_gap_eV": 0.0}, "ground_state": {"method": "r²SCAN", "program": "dft", "energy_above_hull_meV_per_atom": 39, "band_gap_eV": 0.0, "magnetic_order": "none"}, "run_times": {"this_property": ["HSE06 single point with band energies (16 atoms, 108 k-points, bands at 6 k-points): 36 s on 16 vCPUs (AMD EPYC).", "HSE06 single point (16 atoms, 108 k-points): 20 s on 16 vCPUs (AMD EPYC).", "Together these used 15 vCPU-minutes."]}}